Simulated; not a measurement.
{"formula": "KScHBP2O9", "space_group": "P-1", "property": "effective masses", "method": {"name": "r²SCAN without spin–orbit coupling or phonons, as the bare bands' conductivity masses, averaged over each edge's carriers at 300 K", "program": "The DFT code and BoltzTraP2 26.3.1"}, "notes": ["A carrier's mass is the harmonic mean over directions.", "The distance to the next band is the least at one k-point, among the states within 0.1 eV of the edge.", "A density-of-states mass gives the effective density of states at 300 K, and can lie under the conductivity mass where a band isn't parabolic.", "Values are capped at 50 mₑ. A heavier mass is only rough, and the interpolation's noise can make it far too light.", "Coordinates of k are in the reciprocal axes of the conventional cell.", "The remaining notes are on the crystal's structure and ground state.", "The gap in r²SCAN is typically 20 to 30% too narrow, by our tests."], "caution": "Some of these results are doubtful; see the notes after them.", "values": {"electron_mass_mₑ": 30, "electron_masses_by_direction_mₑ": {"at 5° from [1−10]": 17, "at 6° from c": 33, "at 23° from [110]": "over 50"}, "electron_density_of_states_mass_mₑ": 18, "effective_density_of_conduction_states_at_300_K_per_cm3": 1.9e+21, "conduction_bottom_at": "near k = (0.27, −0.24, 0.02)", "distance_to_the_next_conduction_band_eV": 0.01, "hole_mass_mₑ": 8.2, "hole_masses_by_direction_mₑ": {"at 3° from a": 5.2, "at 13° from [01−1]": 7.3, "at 14° from [011]": 26}, "hole_density_of_states_mass_mₑ": 6.4, "effective_density_of_valence_states_at_300_K_per_cm3": 4.1e+20, "valence_top_at": "zone-boundary point k = (0, 0.5, 0)", "distance_to_the_next_valence_band_eV": 0.05}, "structure": {"cell": {"a": 5.277, "b": 8.327, "c": 8.33, "alpha": 88.69, "beta": 79.77, "gamma": 86.8}, "sites": [["K", "2i", 0.2208, 0.3205, 0.119], ["Sc", "2i", 0.2201, 0.8027, 0.1983], ["H", "2i", 0.0911, 0.8741, 0.5222], ["B", "2i", 0.3909, 0.7289, 0.5613], ["P", "2i", 0.2868, 0.9427, 0.8068], ["P", "2i", 0.3073, 0.426, 0.7015], ["O", "2i", 0.0384, 0.998, 0.7445], ["O", "2i", 0.0614, 0.3646, 0.8], ["O", "2i", 0.2202, 0.8043, 0.4568], ["O", "2i", 0.2212, 0.8264, 0.952], ["O", "2i", 0.2432, 0.6059, 0.6647], ["O", "2i", 0.3732, 0.3387, 0.5353], ["O", "2i", 0.437, 0.0812, 0.8475], ["O", "2i", 0.4691, 0.8467, 0.6679], ["O", "2i", 0.4677, 0.5921, 0.2063]], "relaxed_in": "r²SCAN", "starting_structure": "a measured one from the Crystallography Open Database"}, "ground_state": {"method": "r²SCAN", "program": "dft", "energy_above_hull_meV_per_atom": 0, "magnetic_order": "none"}, "notes_on_the_results": {"notes": ["Electrons, whose edge lies at a point near k = (0.27, −0.24, 0.02): 16.9 mₑ at 5° from [1−10], 32.7 at 6° from c and 98 at 23° from [110], with a harmonic mean of 30.0. Their density-of-states mass, with all bands and valleys, is 18.2 mₑ. At the edge's own wavevector, the next band lies 0.15 eV higher. Among the states within 0.1 eV of the edge, that vertical distance falls to about 0.01 eV."], "on_the_method": {"known_error": "We have no test on bands as narrow as its electrons' and holes', whose masses depend strongly on the functional, and whose real carriers often hop as small polarons."}}, "run_times": {"this_property": ["r²SCAN single point with band energies, 6 runs (30 atoms, 32 k-points): from 9 s (bands at 14 k-points) to 41 s (bands at 320 k-points) on 16 vCPUs (AMD EPYC), summing to 2.6 min.", "BoltzTraP2, band interpolation and Boltzmann transport (30 atoms, 12 bands, 361 irreducible k-points): 8 s on 4 vCPUs (AMD EPYC).", "Together these used 42 vCPU-minutes."]}}